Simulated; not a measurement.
{"material": "NiAl(110) on Cu₂O(111) (cuprite structure)", "family": "metal films on ceramics with which they would react", "design": {"metal": "NiAl(110)", "substrate": "Cu2O(111)"}, "interface": "NiAl(110) on Cu₂O(111) (cuprite structure)", "metal_structure": "caesium chloride", "model": "A clean film on a clean face, at 0 K. It is strained to a common cell with at least six of its atoms to a layer, and never to a smaller one or a multiple of that, even where the two lattices match, so it usually meets the face at many different sites. The work of adhesion is the work to part them, or twice the metal's surface energy if that is less. The contact angle follows from it by the Young–Dupré equation.", "method": "r²SCAN+rVV10 with PAW at 450 eV, in the DFT code. The learned potential PET-MAD searched for the face's reconstruction and the film's placing, and DFT relaxed the lowest that it found, with the ceramic's lower half held and the film's outer layers rigid. There is no dipole correction. Each material's crystal and surface energy, and an insulator's band edges, were calculated once beforehand, and aren't among this design's timed runs.", "check_against_measurements": {"summary": "This method failed its check. On 45 pairs that would react, changes in the work of adhesion were 1.3 J/m² from those of liquid drops, mostly read at second hand, where 0.45 was allowed and predicting none gives 0.94. Under half of the large changes had the right sign. The drops' works were divided by 0.78, for temperature. A real drop lies on the products of its reaction, while this film lies on the unreacted crystal. The angle was not scored, and the height and any barrier are unchecked.", "properties": {}}, "warnings": ["A barrier below about 1 eV may be no barrier at all, since r²SCAN's Fermi level stops near its own conduction edge, which lies up to 0.8 eV below HSE06's.", "The film is perfectly ordered, and none of its elements is let gather at a face. Its contact angle is only formal."], "work_of_adhesion_J_per_m2": 2.19, "work_to_part_J_per_m2": 2.19, "work_to_part_before_sides_relax_J_per_m2": 3.18, "work_to_part_by_PET_MAD_J_per_m2": 1.8, "given_back_as_sides_relax_J_per_m2": {"film": 0.07, "ceramic": 0.92}, "contact_angle_degrees": 85, "metal_surface_energy_J_per_m2": 2.0, "ceramic_surface_energy_mean_of_both_faces_J_per_m2": 1.05, "first_layer_above_highest_ceramic_atom_angstrom": 1.62, "first_layer_to_nearest_ceramic_atom": {"Al–O": {"least_angstrom": 1.83, "mean_angstrom": 2.68, "film_atoms": 8, "film_atoms_near_the_least": 3, "near_means_within_angstrom": 0.35}, "Al–Cu": {"least_angstrom": 2.44, "mean_angstrom": 2.55, "film_atoms": 8, "film_atoms_near_the_least": 8, "near_means_within_angstrom": 0.35}, "Ni–O": {"least_angstrom": 2.25, "mean_angstrom": 2.97, "film_atoms": 8, "film_atoms_near_the_least": 1, "near_means_within_angstrom": 0.35}, "Ni–Cu": {"least_angstrom": 2.38, "mean_angstrom": 2.5, "film_atoms": 8, "film_atoms_near_the_least": 8, "near_means_within_angstrom": 0.35}}, "in_the_top_angstrom_of_a_cell_of_the_bare_face": "1 O and 4 Cu", "area_angstrom2": 92.9, "film_principal_strains": [0.0466, -0.0387], "angle_as_laid_between_film_shortest_in_plane_bond_and_face_shortest_repeat_degrees": 7.6, "k_mesh": [4, 2, 1], "electron_barrier_with_HSE06_edges_eV": 0.88, "ceramic_HSE06_gap_on_its_mesh_eV": 2.07, "barrier_range_over_the_middle_atoms_eV": 0.73, "barrier_definition": "The bulk's HSE06 conduction edge, lined up on the electrostatic potential at the slab's middle atoms, less the slab's r²SCAN+rVV10 Fermi level. The range is the span of those atoms' line-ups. That span is between single sites of a thin, relaxed slab, and isn't the mean's error. In 173 test designs the innermost atoms alone moved the mean by at most about 0.25 eV.", "bulk_HSE06_and_r2SCAN_edges_seconds_on_16_CPUs": 8, "crystals": ["NiAl is indexed in Pm-3m, with a = 2.857 Å, as DFT relaxed it. It started from the Crystallography Open Database's entry 9008802, which PET-MAD relaxed first."], "structure_relaxed_by_PET_MAD": {"cell_angstrom": [[5.981, 0.0, 0.0], [2.99, 15.538, 0.0], [0.0, 0.0, 27.22]], "elements": ["O", "O", "O", "Cu", "Cu", "Cu", "Cu", "Cu", "Cu", "Cu", "Cu", "Cu", "Cu", "Cu", "Cu", "O", "O", "O", "O", "O", "O", "Cu", "Cu", "Cu", "Cu", "Cu", "Cu", "Cu", "Cu", "Cu", "Cu", "Cu", "Cu", "O", "O", "O", "O", "O", "O", "Cu", "Cu", "Cu", "Cu", "Cu", "Cu", "Cu", "Cu", "Cu", "Cu", "Cu", "Cu", "O", "O", "O", "O", "O", "O", "Cu", "Cu", "Cu", "Cu", "Cu", "Cu", "Cu", "Cu", "Cu", "Cu", "Cu", "Cu", "O", "O", "O", "Al", "Al", "Al", "Al", "Al", "Al", "Al", "Al", "Ni", "Ni", "Ni", "Ni", "Ni", "Ni", "Ni", "Ni", "Al", "Al", "Al", "Al", "Al", "Al", "Al", "Al", "Ni", "Ni", "Ni", "Ni", "Ni", "Ni", "Ni", "Ni", "Al", "Al", "Al", "Al", "Al", "Al", "Al", "Al", "Ni", "Ni", "Ni", "Ni", "Ni", "Ni", "Ni", "Ni", "Al", "Al", "Al", "Al", "Al", "Al", "Al", "Al", "Ni", "Ni", "Ni", "Ni", "Ni", "Ni", "Ni", "Ni"], "positions_angstrom": [[3.434, 15.386, 5.5], [3.434, 5.028, 5.5], [6.424, 10.207, 5.5], [1.068, 3.242, 6.388], [4.058, 8.421, 6.388], [7.048, 13.601, 6.388], [1.82, 0.795, 6.198], [4.81, 5.974, 6.198], [7.8, 11.154, 6.198], [3.418, 3.344, 6.139], [6.408, 8.524, 6.139], [3.418, 13.703, 6.139], [4.92, 0.591, 6.181], [1.93, 5.77, 6.181], [4.92, 10.95, 6.181], [3.425, 1.579, 6.677], [6.415, 6.758, 6.677], [3.425, 11.937, 6.677], [5.958, 3.451, 7.92], [2.968, 8.63, 7.92], [5.958, 13.81, 7.92], [3.154, 1.663, 8.526], [6.145, 6.842, 8.526], [3.154, 12.022, 8.526], [1.445, 4.311, 8.654], [4.435, 9.49, 8.654], [7.426, 14.67, 8.654], [6.007, 1.746, 8.591], [3.017, 6.925, 8.591], [6.007, 12.104, 8.591], [4.501, 4.321, 8.583], [7.491, 9.5, 8.583], [4.501, 14.679, 8.583], [0.0, 0.0, 9.154], [2.99, 5.179, 9.154], [5.98, 10.359, 9.154], [2.832, 1.761, 10.357], [5.867, 6.909, 10.365], [3.118, 12.035, 10.401], [5.874, -0.03, 10.981], [2.856, 5.068, 10.919], [6.061, 10.33, 11.004], [4.351, 2.602, 11.013], [1.383, 7.776, 11.062], [4.624, 12.932, 11.038], [5.948, 15.533, 10.932], [5.802, 5.146, 11.005], [2.983, 10.303, 11.073], [1.264, 2.584, 10.977], [4.356, 7.781, 11.02], [7.557, 12.905, 10.934], [5.797, 3.45, 11.789], [2.884, 8.6, 11.802], [6.125, 13.827, 11.651], [5.694, -0.157, 12.782], [2.597, 5.066, 12.662], [6.153, 10.286, 12.825], [5.606, 3.53, 13.752], [2.575, 8.195, 13.71], [6.463, 14.066, 13.577], [1.136, 0.917, 13.275], [4.035, 6.0, 13.285], [7.69, 11.203, 13.438], [2.396, 3.787, 14.051], [5.93, 8.536, 13.466], [9.985, 14.007, 13.566], [4.265, 0.911, 13.37], [7.102, 6.015, 13.204], [5.287, 11.734, 13.892], [2.671, 1.826, 13.756], [5.579, 6.729, 13.994], [2.938, 12.392, 14.182], [11.413, 17.394, 15.582], [14.414, 17.388, 15.634], [14.415, 21.308, 15.587], [14.324, 25.173, 15.702], [14.374, 29.066, 15.673], [11.413, 21.244, 15.668], [17.341, 25.205, 15.683], [17.319, 29.024, 15.555], [9.867, 15.436, 15.815], [12.937, 15.417, 15.789], [13.033, 19.38, 15.852], [12.766, 23.249, 15.827], [12.85, 27.068, 15.869], [15.798, 19.361, 15.891], [15.996, 23.273, 15.786], [15.776, 27.076, 15.895], [11.391, 15.445, 17.696], [14.376, 15.456, 17.714], [14.379, 19.331, 17.777], [14.38, 23.232, 17.676], [14.342, 27.112, 17.748], [11.41, 19.342, 17.703], [11.375, 23.229, 17.744], [17.346, 27.108, 17.736], [15.894, 17.389, 17.696], [12.875, 17.379, 17.662], [12.904, 21.303, 17.693], [12.865, 25.175, 17.731], [12.852, 29.052, 17.683], [15.864, 21.297, 17.685], [15.856, 25.166, 17.733], [15.876, 29.038, 17.706], [11.383, 17.397, 19.699], [14.373, 17.397, 19.699], [14.373, 21.281, 19.699], [14.373, 25.166, 19.699], [14.373, 29.05, 19.699], [11.383, 21.281, 19.699], [17.363, 25.166, 19.699], [17.363, 29.05, 19.699], [9.888, 15.455, 19.699], [12.878, 15.455, 19.699], [12.878, 19.339, 19.699], [12.878, 23.224, 19.699], [12.878, 27.108, 19.699], [15.868, 19.339, 19.699], [15.868, 23.224, 19.699], [15.868, 27.108, 19.699], [11.383, 15.455, 21.72], [14.373, 15.455, 21.72], [14.373, 19.339, 21.72], [14.373, 23.224, 21.72], [14.373, 27.108, 21.72], [11.383, 19.339, 21.72], [11.383, 23.224, 21.72], [17.363, 27.108, 21.72], [15.868, 17.397, 21.72], [12.878, 17.397, 21.72], [12.878, 21.281, 21.72], [12.878, 25.166, 21.72], [12.878, 29.05, 21.72], [15.868, 21.281, 21.72], [15.868, 25.166, 21.72], [15.868, 29.05, 21.72]]}, "structure_relaxed_by_DFT": {"cell_angstrom": [[5.981, 0.0, 0.0], [2.99, 15.538, 0.0], [0.0, 0.0, 27.22]], "elements": ["O", "O", "O", "Cu", "Cu", "Cu", "Cu", "Cu", "Cu", "Cu", "Cu", "Cu", "Cu", "Cu", "Cu", "O", "O", "O", "O", "O", "O", "Cu", "Cu", "Cu", "Cu", "Cu", "Cu", "Cu", "Cu", "Cu", "Cu", "Cu", "Cu", "O", "O", "O", "O", "O", "O", "Cu", "Cu", "Cu", "Cu", "Cu", "Cu", "Cu", "Cu", "Cu", "Cu", "Cu", "Cu", "O", "O", "O", "O", "O", "O", "Cu", "Cu", "Cu", "Cu", "Cu", "Cu", "Cu", "Cu", "Cu", "Cu", "Cu", "Cu", "O", "O", "O", "Al", "Al", "Al", "Al", "Al", "Al", "Al", "Al", "Ni", "Ni", "Ni", "Ni", "Ni", "Ni", "Ni", "Ni", "Al", "Al", "Al", "Al", "Al", "Al", "Al", "Al", "Ni", "Ni", "Ni", "Ni", "Ni", "Ni", "Ni", "Ni", "Al", "Al", "Al", "Al", "Al", "Al", "Al", "Al", "Ni", "Ni", "Ni", "Ni", "Ni", "Ni", "Ni", "Ni", "Al", "Al", "Al", "Al", "Al", "Al", "Al", "Al", "Ni", "Ni", "Ni", "Ni", "Ni", "Ni", "Ni", "Ni"], "positions_angstrom": [[3.434, 15.386, 5.5], [3.434, 5.028, 5.5], [6.424, 10.207, 5.5], [1.068, 3.242, 6.388], [4.058, 8.421, 6.388], [7.048, 13.601, 6.388], [1.82, 0.795, 6.198], [4.81, 5.974, 6.198], [7.8, 11.154, 6.198], [3.418, 3.344, 6.139], [6.408, 8.524, 6.139], [3.418, 13.703, 6.139], [4.92, 0.591, 6.181], [1.93, 5.77, 6.181], [4.92, 10.95, 6.181], [3.425, 1.579, 6.677], [6.415, 6.758, 6.677], [3.425, 11.937, 6.677], [5.958, 3.451, 7.92], [2.968, 8.63, 7.92], [5.958, 13.81, 7.92], [3.154, 1.663, 8.526], [6.145, 6.842, 8.526], [3.154, 12.022, 8.526], [1.445, 4.311, 8.654], [4.435, 9.49, 8.654], [7.426, 14.67, 8.654], [6.007, 1.746, 8.591], [3.017, 6.925, 8.591], [6.007, 12.104, 8.591], [4.501, 4.321, 8.583], [7.491, 9.5, 8.583], [4.501, 14.679, 8.583], [0.0, 0.0, 9.154], [2.99, 5.179, 9.154], [5.98, 10.359, 9.154], [2.803, 1.75, 10.351], [5.877, 6.906, 10.365], [3.124, 12.012, 10.401], [5.846, -0.052, 10.98], [2.805, 5.024, 10.895], [6.05, 10.318, 11.002], [4.321, 2.576, 11.027], [1.39, 7.768, 11.086], [4.614, 12.907, 11.068], [5.932, 15.531, 10.941], [5.788, 5.137, 10.988], [2.983, 10.286, 11.088], [1.248, 2.574, 10.988], [4.37, 7.772, 11.041], [7.567, 12.897, 10.926], [5.771, 3.441, 11.774], [2.896, 8.583, 11.823], [6.124, 13.815, 11.622], [5.605, -0.186, 12.771], [2.561, 4.986, 12.624], [6.151, 10.274, 12.819], [5.528, 3.531, 13.727], [2.556, 8.108, 13.711], [6.511, 14.121, 13.542], [0.983, 0.982, 13.299], [4.036, 5.902, 13.186], [7.68, 11.224, 13.442], [2.402, 3.804, 14.084], [5.906, 8.509, 13.432], [10.04, 14.076, 13.547], [4.212, 0.98, 13.34], [7.101, 5.965, 13.197], [5.303, 11.797, 13.834], [2.575, 1.846, 13.733], [5.542, 6.685, 13.893], [2.91, 12.474, 14.089], [11.412, 17.388, 15.567], [14.406, 17.385, 15.601], [14.405, 21.379, 15.556], [14.329, 25.15, 15.67], [14.39, 29.083, 15.643], [11.408, 21.269, 15.654], [17.357, 25.254, 15.637], [17.321, 29.013, 15.527], [9.855, 15.433, 15.777], [12.948, 15.43, 15.752], [13.062, 19.4, 15.804], [12.733, 23.282, 15.831], [12.934, 27.079, 15.846], [15.755, 19.385, 15.846], [16.035, 23.305, 15.782], [15.737, 27.075, 15.846], [11.395, 15.456, 17.644], [14.378, 15.46, 17.666], [14.378, 19.341, 17.739], [14.385, 23.247, 17.628], [14.354, 27.118, 17.723], [11.407, 19.352, 17.637], [11.376, 23.236, 17.733], [17.35, 27.129, 17.669], [15.896, 17.395, 17.652], [12.874, 17.39, 17.633], [12.903, 21.314, 17.66], [12.855, 25.182, 17.704], [12.864, 29.061, 17.653], [15.862, 21.309, 17.657], [15.874, 25.18, 17.691], [15.876, 29.044, 17.675], [11.386, 17.406, 19.653], [14.376, 17.406, 19.653], [14.376, 21.29, 19.653], [14.376, 25.175, 19.653], [14.376, 29.059, 19.653], [11.386, 21.29, 19.653], [17.366, 25.175, 19.653], [17.366, 29.059, 19.653], [9.89, 15.464, 19.653], [12.881, 15.464, 19.653], [12.881, 19.348, 19.653], [12.881, 23.233, 19.653], [12.881, 27.117, 19.653], [15.871, 19.348, 19.653], [15.871, 23.233, 19.653], [15.871, 27.117, 19.653], [11.386, 15.464, 21.673], [14.376, 15.464, 21.673], [14.376, 19.348, 21.673], [14.376, 23.233, 21.673], [14.376, 27.117, 21.673], [11.386, 19.348, 21.673], [11.386, 23.233, 21.673], [17.366, 27.117, 21.673], [15.871, 17.406, 21.673], [12.881, 17.406, 21.673], [12.881, 21.29, 21.673], [12.881, 25.175, 21.673], [12.881, 29.059, 21.673], [15.871, 21.29, 21.673], [15.871, 25.175, 21.673], [15.871, 29.059, 21.673]]}, "notes_on_the_results": {"warnings": ["The ceramic itself would cleave for less than the work of adhesion, at 2.10 J/m².", "By PET-MAD's energies of known phases, these two would react, by 0.70 eV an atom. This is their contact before any new phase has grown."]}, "run_times": ["search of a film's placings with PET-MAD (136 atoms): 219 s on 16 vCPUs (AMD EPYC).", "r²SCAN+rVV10 relaxation of a slab, 6 runs (64 to 136 atoms): 126 to 4,968 s each on 16 vCPUs (Intel Xeon).", "r²SCAN+rVV10 levels of a slab (136 atoms): 119 s on 16 vCPUs (Intel Xeon)."]}